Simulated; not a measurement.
{"reaction": "Be(NEt2)2 → Be(NEt2) + NEt2", "what": "Loss of NEt2 from bis(diethylamido)beryllium as a radical, in the gas", "ligands": {"NEt2": "diethylamido"}, "about": "Each species is calculated as one uncharged molecule in vacuum, in its lowest form found, whatever its form in a real solid, liquid or vapour. Molecules are chosen to fill series, and some have never been made.", "series": ["Loss of NEt2 from M(NEt2)2 as a radical, in the gas", "Loss of X from BeX2 as a radical, in the gas"], "method": {"program": "The DFT code, in Gaussian basis sets, with all electrons and scalar relativity (X2C).", "structures": "Shapes, conformers and spins were searched with the learned potential OrbMol-v2. The lowest few of each spin were then relaxed in PBE0-D3(BJ), which also gave the harmonic vibrations. That used x2c-TZVPPall on C and H, and the energies' basis on other atoms.", "energies": "Single points on those structures, each with a search for lower electronic states, in x2c-TZVPPall (quadruple zeta from K on) with added diffuse functions, and with no counterpoise correction. Open shells are unrestricted, and so is a singlet where that lowers it. Each species has the spin that is lowest in ωB97M-V, which is the main method. ωB97M(2) is a double hybrid.", "CCSD(T)": "On restricted Hartree–Fock orbitals, in x2c-TZVPPall, plus MP2's change on going to x2c-QZVPPall with added diffuse functions. Hf to Hg instead have cc-pwCVTZ-PP and cc-pwCVQZ-PP, with core potentials. The valence is correlated, with any shells just under it, and the rest is frozen. It isn't extrapolated to a complete basis.", "thermal_terms": "An ideal gas at 1 bar, of rigid rotors with PBE0-D3(BJ)'s unscaled harmonic vibrations. The entropy of modes under about 100 cm⁻¹ is damped by Grimme's formula. Only one conformer counts, so entropies and free energies of floppy molecules are rough. All the methods share these terms, and the spin–orbit shift.", "charges_and_bond_orders": "Intrinsic charges and spin populations come from the DFT code's own form of intrinsic atomic orbitals, and bond orders are Wiberg–Mayer indices in similar orbitals.", "spin_orbit_coupling": "Only degenerate radicals' first-order lowering is counted, from their PBE0 orbitals, or for a free atom from the DFT code's built-in PBE atom."}, "check_against_measurements": "This reaction counts as unchecked, as the check had too few cases like it. On 36 measured main-group bond enthalpies (nearly all to H, halogens or alkyls, and none of them to Ga or In), ωB97M-V is off by a mean of 10 kJ/mol (3.1%), and passes the marks that were set beforehand.", "check_of_the_search": "Of 139 random reactions that were searched again, with 2.5 times the effort and other random starts, 0 of 263 species and 2 of 32 saddles came out over 4 kJ/mol lower. The largest fall in a barrier was 41 kJ/mol (13%). The reaction enthalpies moved by a mean of 0.1 kJ/mol (0.04%). That leaves out 1 whose repeat hadn't ended.", "products_less_reactants": {"enthalpy_at_298_K_kJ_per_mol": {"ωB97M-V": 443.5, "PBE0-D3(BJ)": 410.1, "r²SCAN-D4": 396.0, "ωB97M(2)": 429.0, "CCSD(T)": 435.0}, "agreement": "The 5 values agree on its sign. They span 47 kJ/mol, or 11% of ωB97M-V's.", "its_parts_kJ_per_mol": {"ωB97M-V electronic energy": 457.2, "spin–orbit shift": 0.0, "PBE0-D3(BJ) zero-point energy": -14.9, "heating to 298 K": 1.2}, "PBE0-D3(BJ)_entropy_at_298_K_J_per_mol_K": 179, "ωB97M-V_Gibbs_energy_at_1_bar_kJ_per_mol": {"298 K": 390, "500 K": 351, "700 K": 312}, "D3(BJ)_dispersion's_part_of_PBE0's_value_kJ_per_mol": 14.2}, "the_broken_bond_in_PBE0-D3(BJ)": {"ligand": "NEt2", "distances_Å": {"Be–N": 1.515}, "bond_order": 0.52, "relaxed_force_constant_N_per_m": 419, "ligand's_intrinsic_charge_e": -0.77, "ligand's_Bader_charge_e": -0.85, "electronic_energy_to_part_the_unrelaxed_fragments_kJ_per_mol": 427, "their_relaxation_afterwards_kJ_per_mol": {"the rest": -4, "the ligand": -1}}, "ceilings_on_the_rate": {"method": "A rough ceiling, as no path was searched: the equilibrium constant, times the rate at which the two products would rejoin if every collision of hard spheres 5 Å across did so, and at most kT/h. A barrier to rejoining, a change of spin or the need to line up makes the real rate lower, perhaps by powers of ten. It's the forward rate alone, in the high-pressure limit, so a small molecule at a reactor's pressure can be far slower, and a surface far faster. The rates aren't checked against measurements, and an error of 10 kJ/mol changes one 8-fold at 300 °C. The methods share their entropies, whose error can be tenfold too, and isn't in the spread.", "200 °C": {"log10_of_the_rate_per_s": {"ωB97M-V": -29.5, "PBE0-D3(BJ)": -25.9, "r²SCAN-D4": -24.3, "ωB97M(2)": -27.9, "CCSD(T)": -28.6}, "spread_across_methods_in_powers_of_ten": 5.2, "in_ωB97M-V": {"set_by": "the products' parting", "ΔH_kJ_per_mol": 442, "log10_of_the_prefactor_of_exp(−ΔH/RT)_per_s": 19.3}}, "300 °C": {"log10_of_the_rate_per_s": {"ωB97M-V": -20.9, "PBE0-D3(BJ)": -17.9, "r²SCAN-D4": -16.6, "ωB97M(2)": -19.6, "CCSD(T)": -20.2}, "spread_across_methods_in_powers_of_ten": 4.3, "in_ωB97M-V": {"set_by": "the products' parting", "ΔH_kJ_per_mol": 441, "log10_of_the_prefactor_of_exp(−ΔH/RT)_per_s": 19.3}}, "400 °C": {"log10_of_the_rate_per_s": {"ωB97M-V": -14.9, "PBE0-D3(BJ)": -12.3, "r²SCAN-D4": -11.2, "ωB97M(2)": -13.8, "CCSD(T)": -14.3}, "spread_across_methods_in_powers_of_ten": 3.7, "in_ωB97M-V": {"set_by": "the products' parting", "ΔH_kJ_per_mol": 440, "log10_of_the_prefactor_of_exp(−ΔH/RT)_per_s": 19.3}}}, "species": [{"species": "Be(NEt2)2", "name": "bis(diethylamido)beryllium", "formula": "C8H20BeN2", "spin": "singlet", "starts_relaxed": {"by the learned potential": 48, "by DFT, until clearly higher": 2}, "in_PBE0-D3(BJ)": {"bonds_to_the_centre": [{"ligand": "NEt2", "count": 2, "distances_Å": {"Be–N": 1.512}, "bond_order": 0.51, "relaxed_force_constant_N_per_m": 424, "ligand's_intrinsic_charge_e": -0.77}], "angles_degrees": {"N–Be–N": [177]}, "centre's_charge_e": {"intrinsic": 1.54, "Bader": 1.69}, "dipole_moment_D": 0.17, "highest_filled_level_eV": -5.96, "orbital_gap_eV": 5.76, "zero_point_energy_kJ_per_mol": 734.0, "entropy_at_298_K_J_per_mol_K": 510, "strongest_harmonic_infrared_bands_[cm⁻¹,km/mol]": [[1210, 182], [1364, 156], [1549, 237], [2961, 248], [2967, 243]], "atoms_Å": "Be 0.000 0.000 0.000; C -1.669 1.953 1.238; C -1.598 0.626 1.964; N -0.699 -0.291 1.309; C -0.504 -1.539 2.014; C -1.709 -2.470 1.998; H -0.686 2.429 1.196; H -2.023 1.820 0.212; H -2.354 2.640 1.738; H -1.267 0.795 3.001; H -2.613 0.210 2.037; H -0.224 -1.335 3.059; H 0.349 -2.062 1.570; H -1.486 -3.400 2.526; H -2.576 -2.016 2.481; H -1.988 -2.716 0.971; C 2.573 1.236 -0.048; C 2.025 0.846 -1.405; N 0.728 0.225 -1.309; C 0.190 -0.153 -2.591; C -1.169 -0.809 -2.470; H 2.671 0.361 0.601; H 1.915 1.953 0.450; H 3.558 1.695 -0.141; H 1.971 1.741 -2.045; H 2.735 0.167 -1.902; H 0.880 -0.840 -3.104; H 0.109 0.731 -3.244; H -1.891 -0.134 -2.002; H -1.114 -1.717 -1.863; H -1.559 -1.086 -3.451"}}, {"species": "Be(NEt2)", "name": "(diethylamido)beryllium", "formula": "C4H10BeN", "spin": "doublet", "⟨S²⟩_in_ωB97M-V": 0.752, "starts_relaxed": {"by the learned potential": 32, "by DFT, until clearly higher": 3}, "in_PBE0-D3(BJ)": {"bonds_to_the_centre": [{"ligand": "NEt2", "count": 1, "distances_Å": {"Be–N": 1.51}, "bond_order": 0.47, "relaxed_force_constant_N_per_m": 422, "ligand's_intrinsic_charge_e": -0.89}], "centre's_charge_e": {"intrinsic": 0.9, "Bader": 0.86}, "centre's_intrinsic_spin_population": 0.88, "dipole_moment_D": 1.35, "highest_filled_level_eV": -5.26, "orbital_gap_eV": 3.97, "zero_point_energy_kJ_per_mol": 366.5, "entropy_at_298_K_J_per_mol_K": 352, "strongest_harmonic_infrared_bands_[cm⁻¹,km/mol]": [[1196, 65], [1315, 121], [2975, 163], [2986, 75], [3126, 74]], "atoms_Å": "Be 0.000 0.000 0.000; C 0.186 2.216 -1.786; C -1.224 1.806 -1.417; N -1.247 0.681 -0.513; C -2.584 0.275 -0.152; C -2.586 -0.907 0.795; H 0.756 2.505 -0.898; H 0.717 1.397 -2.280; H 0.181 3.067 -2.468; H -1.746 2.662 -0.962; H -1.785 1.563 -2.332; H -3.117 1.117 0.314; H -3.155 0.020 -1.056; H -3.605 -1.197 1.056; H -2.061 -0.667 1.724; H -2.099 -1.775 0.341"}}, {"species": "NEt2", "name": "diethylaminyl radical", "formula": "C4H10N", "smiles": "CC[N]CC", "spin": "doublet", "⟨S²⟩_in_ωB97M-V": 0.754}], "run_times": ["search over shapes, conformers and spins, with the learned potential OrbMol-v2, 3 runs (15 to 31 atoms): 29 to 359 s each on 4 vCPUs (AMD EPYC).", "PBE0-D3(BJ) relaxations and vibrations, in the DFT code (31 atoms): 299 s on 16 vCPUs (AMD EPYC).", "single points in four functionals, with PBE0's charges and bond orders, in the DFT code (31 atoms): 126 s on 16 vCPUs (AMD EPYC).", "PBE0-D3(BJ) relaxations and vibrations, in the DFT code, 2 runs (15 to 16 atoms): 48 to 206 s each on 4 vCPUs (AMD EPYC).", "single points in four functionals, with PBE0's charges and bond orders, in the DFT code, 2 runs (15 to 16 atoms): 64 to 112 s each on 4 vCPUs (AMD EPYC).", "CCSD(T) in a triple-zeta basis, and MP2 in a quadruple-zeta one, in the DFT code (31 atoms): 38 s on one H200.", "CCSD(T) in a triple-zeta basis, and MP2 in a quadruple-zeta one, in the DFT code, 2 runs (15 to 16 atoms): 129 to 330 s each on 16 vCPUs (AMD EPYC).", "PBE0-D3(BJ) single points of the two unrelaxed fragments, in the DFT code (16 atoms): 10 s on 8 vCPUs (AMD EPYC)."]}